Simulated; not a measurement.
{"formula": "K4Pa3SnO12", "space_group": "Im-3m", "property": "band gap", "method": {"name": "HSE06, without phonons or spin–orbit coupling", "program": "dft", "known_error": "In our tests HSE06 and r²SCAN disagreed on which magnets are half-metals, as on Co₂MnSi and Co₂FeSi, and we have no test of one spin's gap against measurement."}, "notes": ["HSE06 exaggerates a metal's splitting of the spins, and can make a half-metal of one that really has no such gap, or no moments.", "The calculation keeps the crystal's symmetry, so it could miss a gap that needs orbitals or charges to order, or atoms to pair.", "The remaining notes are on the crystal's structure and ground state.", "Few compounds of Pa have been made, so a missing competing phase is likelier than usual.", "Without a U, r²SCAN can turn an insulating oxide or halide with moments into a metal.", "r²SCAN can give a metal moments that are too large, or that the real one lacks, and can choose the wrong order."], "caution": "The crystal's structure or ground state is in some doubt; see the notes after the results.", "structure": {"cell": {"a": 8.581}, "sites": [["K", "8c", 0.25, 0.25, 0.25], ["Pa", "6b", 0, 0.5, 0.5], ["Sn", "2a", 0, 0, 0], ["O", "12d", 0.25, 0, 0.5], ["O", "12e", 0.2458, 0, 0]], "relaxed_in": "r²SCAN", "starting_structure": "a calculated one from the Alexandria database"}, "values": {"band_gap_eV": 0.0, "gap_of_one_spin_eV": 5.29}, "ground_state": {"method": "r²SCAN", "program": "dft", "energy_above_hull_meV_per_atom": 66, "band_gap_eV": 0.0, "band_gap_with_spin_orbit_eV": 0.0, "magnetic_order": "ferromagnetic", "kind_of_order_is_decided_in_this_method": false}, "notes_on_the_results": {"notes": ["It is a half-metal in HSE06: the majority spin has a gap of 5.29 eV, with the Fermi level about 0.2 eV above the gap's lower edge.", "In r²SCAN it is a half-metal too.", "The remaining notes are on the crystal's structure and ground state.", "The magnetic order is undecided, since the lowest states are too close to rank with confidence.", "The ground state's Fermi level lies less than 0.1 eV below a gap of about 3.7 eV, with 1 hole between them for every 20 atoms. A functional without exact exchange, or a high symmetry, can spread out a carrier that the real crystal traps.", "The moments vanish in a run with spin–orbit coupling, so the magnetic order that is given may exist only without it."]}, "run_times": {"this_property": ["HSE06 single point with band energies (20 atoms, 4×4×4 k-mesh, bands at 4 k-points, spin-polarised): 3.4 min on 16 vCPUs (AMD EPYC).", "PBEsol+U single point, 2 runs (20 atoms, 2×2×2 k-mesh, spin-polarised): 21 to 24 s each on 4 vCPUs (Intel Xeon).", "HSE06 single point (20 atoms, 4×4×4 k-mesh, spin-polarised): 3.1 min on 16 vCPUs (Intel Xeon).", "Together these used 1.8 vCPU-hours."]}}